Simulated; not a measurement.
{"formula": "SrNiGe3", "space_group": "I4mm", "property": "optical response and colour of a metal", "method": {"name": "r²SCAN", "program": "dft", "known_error": "In our tests on 21 metals, its reflectance near 633 nm missed the measured one by 4 percentage points in the median, but by 19 to 28 in copper, TiN and AuAl₂, and in an earlier test by 38 in VN."}, "notes": ["The spectrum is that of independent particles, without local fields or spin–orbit coupling. The free electrons' damping isn't calculated, but taken as 0.1 eV. The transitions between bands are smeared by 0.1 eV, and their lifetimes, which would smooth peaks and dips, are left out.", "A reflectance is a flat surface's at normal incidence, and the colour is that of its mirror reflection in daylight. They and ε are means over polarisations. The film is free-standing and has that mean ε, and the sunlight is AM1.5G. The sphere is far smaller than the wavelength, and a value for a range is a mean over photon energy. The dip is the lowest clear local minimum from 390 to 750 nm, and its place is only rough.", "The lowest plasmon is taken as the first energy at which ε₁ rises through zero with an ε₂ under 2, or under 5 if that zero is sharp. The strongest peak of energy loss can lie far higher. Over 8 eV ε₁ often grazes zero, so the plasmon can be many eV wide, and another zero could have counted. Its energy hasn't been tested against measurement."], "values": {"unscreened_plasma_energy_of_free_electrons_eV": 4.8, "least_unscreened_plasma_energy_over_polarisations_eV": 4.07, "polarisation_of_plasmon_and_onset": "across c", "lowest_plasmon_eV": 15.05, "interband_onset_eV": null, "reflectance_percent": {"450 nm": 53, "550 nm": 55, "633 nm": 52, "650 nm": 52}, "permittivity_at_633_nm": {"ε1": 5.4, "ε2": 21}, "dip_in_reflectance": {"wavelength_nm": 670, "reflectance_percent": 51}, "interband_ε2": {"0.5 eV": 45, "0.75 eV": 41, "1 eV": 37, "1.25 eV": 20, "1.5 eV": 17, "2 eV": 21, "3 eV": 18, "5 eV": 9.1}, "colour_CIELAB": {"L*": 79, "a*": -2, "b*": 1, "C*": 2}, "sunlight_absorbed_by_an_opaque_piece_percent": 41, "daylight_through_a_10_nm_film_percent": 21, "width_of_hyperbolic_range_eV": 0.0, "absorption_of_a_small_sphere_in_water_um2_per_um3": {"400 to 700 nm": 13, "700 to 1350 nm": 5.6}, "mean_interband_ε2_from_800_to_2500_nm": 31}, "structure": {"cell": {"a": 4.364, "c": 9.974}, "sites": [["Sr", "2a", 0, 0, 0], ["Ni", "2a", 0, 0, 0.3484], ["Ge", "2a", 0, 0, 0.586], ["Ge", "4b", 0, 0.5, 0.249]], "relaxed_in": "r²SCAN", "starting_structure": "a calculated one from the Open Quantum Materials Database"}, "ground_state": {"method": "r²SCAN", "program": "dft", "energy_above_hull_meV_per_atom": 0, "magnetic_order": "none"}, "notes_on_the_results": {"notes": ["The free electrons' plasma energy is 4.80 eV (5.1 across c and 4.1 along c). The plasmon is given for light polarised across c, where the crystal conducts best. That polarisation's ε₁ first rises through zero at 1.89 eV, but with an ε₂ of 18 that is too damped to count as a plasmon. The lowest zero that is sharp, or has little loss, is the plasmon at 15.05 eV.", "Up to 8 eV, the mean ε₂ of the transitions between bands has local peaks of 22 at 2.1 eV and 12 at 4.5 eV. For light polarised across c, the ε₂ of the transitions between bands is already over 1 at 0.3 eV, the lowest energy that is looked at, so no onset is given. A clear window, in which it stays under 1 just above the plasmon, is looked for only where the plasmon lies under 5 eV.", "Between 0.5 and 5 eV, a small sphere of it in water absorbs with its most prominent peak at 4.24 eV, where its cross-section for each volume is 46 μm² per μm³ and ε is −1.7 + 9.3i for the polarisation that absorbs most. By 5 eV that cross-section has risen further, to 57. The sphere's plasmon needs ε₁ near −3.5 and a small ε₂.", "From 0.86 eV to 1.88 eV, ε₁ is negative for one polarisation and positive for another, and that is the widest of several such stretches. But to count as hyperbolic it has to be larger in size than ε₂ in both, and no such range is 0.05 eV wide. Within that stretch it comes nearest at 1.42 eV, where ε is −12 + 21i across c and 8.0 + 14i along c."]}, "run_times": {"this_property": ["r²SCAN single point with independent-particle optics (5 atoms, 600 k-points, 39 empty bands): 6.0 min on 4 vCPUs (Intel Xeon)."]}}